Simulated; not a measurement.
{"formula": "Ca2Ge3O8", "space_group": "C2/m", "property": "point defect", "of": {"defect": "interstitial Ca"}, "method": {"name": "r²SCAN supercell at one k-point, searched from several starting structures in PBEsol, relaxed in VASP, given its energies by single points in our DFT code, corrected for its size, and set against HSE06's band edges", "program": "VASP 6.6.1 for the supercells' structures, with our DFT code for their energies, our DFT code for the band edges and the permittivity, and pydefect 0.10.1 for the correction", "known_error": "This sort of defect wasn't checked systematically, but donors' levels deeper than 0.1 eV were 0.4 eV from measured ones on average, and anion vacancies' 0.6 eV; formation energies were 0.5 eV off for Schottky and Frenkel pairs, nearly all in halides, and a like calculation of neutral oxygen vacancies was 0.8 eV off. All those tests but the oxygen vacancies' had VASP's energies for the supercells, and not our DFT code's. The cells weren't relaxed again in our DFT code, which would usually change the energies only slightly."}, "notes": ["Charges from +2 to 0 were calculated, in a supercell of 78 atoms whose images lie 9.8 Å apart. There, at one mean-value k-point, away from Γ, VASP relaxed seven defect structures with PBEsol, and then, with r²SCAN, the best at each charge that the defect held. A relaxation stops, often at its first step in the second functional, once it is predicted to gain under 4 meV more in the first or 8 meV in the second, and that gain is counted. One that runs out of steps may have up to 50 meV left. The size correction (after Kumagai and Oba) uses a static permittivity of 8.2 to 12.4 by axis.", "Only its likeliest places were calculated, so a lower one may have been missed. Only the nearest neighbours are listed, so longer bonds may be left out. HSE06 often makes so wide a gap too narrow, by a few tenths of an eV or, in the widest, by over 2 eV, so levels may lie further from one edge or both than is given, and one just inside the true gap may be missed. The edges' error also passes into the formation energies of charged states, and of those with a shallow or localised carrier.", "The remaining notes are on the crystal's structure and ground state.", "The gap in r²SCAN is typically 20 to 30% too narrow, by our tests."], "caution": "Some of these results are doubtful; see the notes after them.", "values": {"host_band_gap_eV": 5.06, "stable_charges": [2, 1], "further_charges_may_be_stable": true, "transition_levels": [{"charges": "+2/+1", "above_valence_band_eV": null, "below_conduction_band_eV": null}], "formation_energy_with_fermi_level_at_valence_band_top_eV": {"+2": -2.54, "+1": null}, "formation_energy_with_fermi_level_in_mid_gap_eV": 2.52, "growth_for_these_energies": {"favours_the_defect": "most", "chemical_potentials_from_elements_at_0_K_eV": {"Ca": -4.28}, "in_equilibrium_with": ["the phases into which the crystal would decompose, in its place", "elemental Ge", "solid CaGe₂O₅ from the Materials Project", "solid CaGeO₃ from the Materials Project"]}, "opposite_growth": {"chemical_potentials_from_elements_at_0_K_eV": {"Ca": -5.98}, "in_equilibrium_with": ["the phases into which the crystal would decompose, in its place", "O₂ gas at 1000 K and 1 bar", "solid CaGe₂O₅ from the Materials Project", "solid CaGeO₃ from the Materials Project"], "adds_to_formation_energy_eV": 1.7}, "unpaired_electrons": {"+2": 0, "+1": 1}}, "structure": {"cell": {"a": 11.143, "b": 5.88, "c": 4.92, "beta": 110.17}, "sites": [["Ca", "4i", 0.2771, 0, 0.8354], ["Ge", "2a", 0, 0, 0], ["Ge", "4h", 0, 0.2642, 0.5], ["O", "4i", 0.0972, 0, 0.4031], ["O", "4i", 0.3948, 0, 0.5387], ["O", "8j", 0.0983, 0.2205, 0.8899]], "relaxed_in": "r²SCAN", "starting_structure": "a calculated one from the Open Quantum Materials Database"}, "ground_state": {"method": "r²SCAN", "program": "our DFT code", "energy_above_hull_meV_per_atom": 18, "magnetic_order": "none"}, "notes_on_the_results": {"notes": ["Aligned by the mean electrostatic potential, HSE06's valence-band top lies 0.85 eV below r²SCAN's, and its conduction-band bottom 0.35 eV above r²SCAN's, whose gap is 3.87 eV with the supercell's settings. Unless it is said below, a deep level stays put while those edges move, so its depth changes by that edge's shift.", "The formation energies and levels are from single points in our DFT code with r²SCAN, at the same k-point, on the structures that VASP relaxed: the perfect cell's and the defect's at a charge of +2, and also as the trapped electron distorts it. The elements' energies are our DFT code's too, as the chemical potentials are. The structures, the spins, the orbitals that decide which states count, the band masses and the relaxation that follows a capture are VASP's. So are r²SCAN's own gap and band edges above.", "It isn't known whether the defect can turn negative.", "At a charge of +2, it has 6 O at 2.18 to 2.44 Å, and one Ca atom has moved 1.5 Å away from it. At a charge of +1 the defect has the localised electron. 39% of its orbital is on one Ge, with 52% in all on six O nearby. The Ge's 6 bonds to O, of 1.85 to 2.02 Å, lengthen by between 0.01 and 0.35 Å. The Ge moves 0.19 Å relative to those neighbours.", "These energies put the crystal 18 meV per atom above its competing phases of other formulas, which is within the functional's error, so it is taken as level with them, which narrows the chemical potentials' range or fixes them. From its element at 0 K, whatever else that would form, it costs 4.28 eV less.", "The following capture's numbers are only for information, and aren't settled, since the energy of one of its two charges isn't. At a charge of +1 the defect can capture a hole from the valence-band top, which frees 4.16 eV. The atoms then move, by 3.3 amu^½ Å in mass-weighted distance, and give 1.99 eV to phonons, so the emission peaks at 2.17 eV. Of that relaxation, 0.37 eV is the correction for the cell's size, mostly for the ions' polarisation beyond it. The motion and its forces are only those within the cell. By the forces that set off that motion, the phonons' mean energy is 55 meV, and so the Huang–Rhys factor is 36. That makes the band 0.78 eV wide at half its height in the cold, and 0.88 eV at 300 K. The two states' parabolas cross 0.59 eV up, which is the classical barrier to capture without light. Any error in HSE06's gap passes into these energies.", "At a charge of +1 the electron is loosely trapped. In our tests such ones came out up to 1.1 eV deeper than in HSE06, so that charge's energy and levels aren't settled. Whether a charge more negative than +1 is stable isn't known, since that turns on an energy that this method can't give.", "These numbers aren't settled, and are only for information. With the Fermi level at the valence-band top, the formation energy came out at 1.62 eV at a charge of +1 and 6.62 eV or less at 0. A bound isn't a run's energy, but that of the next charge with a weakly bound carrier added. A localised carrier's energy is from an orbital of the distorted cell without it, and moves with its band edge from r²SCAN to HSE06. Counted from the valence-band top, the runs put the level (+2/+1) at 4.16 eV.", "O₂ is taken as no richer than at 1000 K and 1 bar, and all else is at 0 K. With the Fermi level less than 1.27 eV above the valence-band top its energy is below zero, so it would form until it had pushed the Fermi level back."]}, "run_times": {"this_property": ["Our DFT code, r²SCAN single point, 4 runs: from 5 s (13 atoms, 60 k-points) to 43 s (78 atoms, 1 k-point) on 4 vCPUs (Intel Xeon), summing to 1.8 min.", "Our DFT code, HSE06 single point with band energies (13 atoms, 32 k-points, bands at 4 k-points): 42 s on 16 vCPUs (AMD EPYC).", "Our DFT code, r²SCAN single point with band energies (13 atoms, 135 k-points, bands at 4 k-points): 11 s on 4 vCPUs (AMD EPYC).", "Our DFT code, r²SCAN DFPT Γ-point phonons, permittivity and Born charges with their ground state (13 atoms, 60 k-points, further k-points of its own for the field's response): 46 s on 4 vCPUs (Intel Xeon 6975P-C).", "pydefect, finite-size charge corrections, 12 runs: 2 to 4 s each on 4 vCPUs (AMD EPYC), summing to 34 s.", "Our DFT code, r²SCAN single point with band energies (13 atoms, 135 k-points, bands at 16 k-points): 16 s on 4 vCPUs (Intel Xeon).", "Its runs, timed or not, include those on the perfect crystal, and any on an element, but not those behind its hull of competing phases."]}}